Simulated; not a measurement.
{"formula": "CsCoRuF6", "space_group": "P-1", "property": "Bader charges", "method": {"name": "r²SCAN+U (U = 2.3 eV on Co), with Bader's analysis of the density", "program": "our DFT code", "known_error": "In our tests on over 100 crystals, our DFT code's and VASP's mean charges of an element differed by 0.01 e in the median, and by about 0.3 e at most, in perchlorates, where our DFT code's match a calculation with all the electrons."}, "notes": ["Sites are numbered by element in the order of the structure's list, and are given only where an element's atoms differ by 0.05 e or more.", "A Bader charge is not an oxidation state: in a salt it's usually smaller, and in an alloy it also counts how the atoms share the space.", "Our own script averages the atoms' charges, and gives any maximum of the density on a bond between two like atoms of a non-metal or metalloid to those atoms.", "The remaining notes are on the crystal's structure and ground state.", "The crystal's structure is within 0.1 Å of space group C2/m.", "r²SCAN+U can choose the wrong magnetic order, or give one to a crystal that really has none.", "With a U, an order of the d orbitals can distort a crystal far more than it really does."], "caution": "The crystal's structure or ground state is in some doubt; see the notes after the results.", "values": {"mean_charges_e": {"Cs": 0.95, "Co": 1.57, "Ru": 1.81, "F": -0.72}, "charges_of_unlike_sites_e": {"F1": -0.71, "F2": -0.71, "F3": -0.68, "F4": -0.72, "F5": -0.71, "F6": -0.79}, "mean_basin_volumes_Å3": {"Cs": 38.2, "Co": 9.1, "Ru": 12.4, "F": 14.2}}, "structure": {"cell": {"a": 7.388, "b": 7.417, "c": 7.42, "alpha": 60.23, "beta": 60.54, "gamma": 60.37}, "sites": [["Cs", "2i", 0.3796, 0.3702, 0.3677], ["Co", "1a", 0, 0, 0], ["Co", "1d", 0.5, 0, 0], ["Ru", "1b", 0, 0, 0.5], ["Ru", "1c", 0, 0.5, 0], ["F", "2i", 0.0625, 0.6715, 0.0851], ["F", "2i", 0.0656, 0.0827, 0.6713], ["F", "2i", 0.0905, 0.671, 0.6715], ["F", "2i", 0.3169, 0.93, 0.3271], ["F", "2i", 0.3175, 0.3275, 0.9319], ["F", "2i", 0.3187, 0.9288, 0.9327]], "relaxed_in": "r²SCAN+U (U = 2.3 eV on Co)", "starting_structure": "a calculated one from the Alexandria database"}, "ground_state": {"method": "r²SCAN+U", "program": "our DFT code", "energy_above_hull_meV_per_atom": 30, "magnetic_order": "ferrimagnetic", "kind_of_order_is_decided_in_this_method": false}, "notes_on_the_results": {"notes": ["The remaining notes are on the crystal's structure and ground state.", "The crystal's relaxation began in space group Imma with 18 atoms in the primitive cell, and didn't keep that symmetry.", "The magnetic order is undecided, since the lowest states are too close to rank with confidence.", "The crystal has moments on Ru, which has no U, and in our tests on such compounds the gap in r²SCAN+U was typically a third of HSE06's.", "The ground state leaves out spin–orbit coupling, which is strong on Ru, and can change or remove the moments, and with them the order and any gap."]}, "run_times": {"this_property": ["Our DFT code, r²SCAN+U single point with Bader charges (18 atoms, 144 k-points, spin-polarised): 94 s on 16 vCPUs (Intel Xeon)."]}}